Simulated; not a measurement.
{"formula": "TlHg5Br11", "space_group": "C2/m", "property": "Bader charges", "method": {"name": "r²SCAN+rVV10, with Bader's analysis of the density", "program": "our DFT code", "known_error": "In our tests on over 100 crystals, our DFT code's and VASP's mean charges of an element differed by 0.01 e in the median, and by about 0.3 e at most, in perchlorates, where our DFT code's match a calculation with all the electrons."}, "notes": ["Sites are numbered by element in the order of the structure's list, and are given only where an element's atoms differ by 0.05 e or more.", "A Bader charge is not an oxidation state: in a salt it's usually smaller, and in an alloy it also counts how the atoms share the space.", "Our own script averages the atoms' charges, and gives any maximum of the density on a bond between two like atoms of a non-metal or metalloid to those atoms.", "The values leave out spin–orbit coupling.", "The remaining notes are on the crystal's structure and ground state.", "Without spin–orbit coupling, the gap in r²SCAN+rVV10 of a halide of Tl or Pb is typically about 10% too narrow.", "With spin–orbit coupling a gap in r²SCAN+rVV10 is usually too narrow, so it needn't be nearer the real one than the gap without."], "values": {"mean_charges_e": {"Tl": 0.75, "Hg": 0.71, "Br": -0.39}, "charges_of_unlike_sites_e": {"Br1": -0.61, "Br2": -0.36, "Br3": -0.38, "Br4": -0.37}, "mean_basin_volumes_Å3": {"Tl": 33.4, "Hg": 23.5, "Br": 34.1}}, "structure": {"cell": {"a": 12.01, "b": 14.783, "c": 6.727, "beta": 117.83}, "sites": [["Tl", "2a", 0, 0, 0], ["Hg", "2b", 0, 0.5, 0], ["Hg", "8j", 0.1856, 0.1674, 0.6851], ["Br", "2c", 0, 0, 0.5], ["Br", "4i", 0.3514, 0, 0.5957], ["Br", "8j", 0.0754, 0.221, 0.2912], ["Br", "8j", 0.205, 0.3774, 0.9163]], "relaxed_in": "r²SCAN+rVV10", "starting_structure": "a calculated one from the Materials Project"}, "ground_state": {"method": "r²SCAN+rVV10", "program": "our DFT code", "energy_above_hull_meV_per_atom": 7, "magnetic_order": "none"}, "run_times": {"this_property": ["Our DFT code, r²SCAN+rVV10 single point with Bader charges (17 atoms, 72 k-points): 28 s on 16 vCPUs (Intel Xeon)."]}}